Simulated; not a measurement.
{"material": "amorphous Zn₃₅In₂₇Sn₂₄Al₁₄ oxide", "family": "amorphous oxide semiconductors", "design": {"base": "Zn", "second": "Sn", "second_percent": 24, "third": "Al", "third_percent": 14, "fourth": "In", "fourth_percent": 27}, "nominal_atomic_percent": {"Al": 5.73, "In": 11.04, "O": 59.1, "Sn": 9.82, "Zn": 14.31}, "method": "One cell of this glass, which learned potentials quenched from the melt and DFT then relaxed. One cell's values scatter about the glass's. Springs kept the hot anions from pairing. So fast a quench leaves more disorder than a real glass has, and the composition may really crystallise or unmix. VASP then calculated the cells in r²SCAN+rVV10 at one k-point, without spin. A cell counts as relaxed if no force is over 0.15 eV/Å. A learned potential proposes how the ions follow a strain or a field, and directions in which it slides are pinned. That can leave one cell's modulus a fifth too high. The moduli are Voigt's averages, an upper bound. Neighbours are counted within 1.32 times the cation's usual distance to its three nearest anions, and their means are over the cations. The mean bond length averages each kind of bond's median. The formation energy is from the elements' crystals and molecules, whose runs had their own cutoff and k-meshes, with no correction. The electrons' responses are plain r²SCAN's. ε∞ is from our DFT code, by perturbation theory on a 3×3×3 mesh, with the cells as VASP had relaxed them. The ions' part of κ is VASP's, with Born charges from a finite field at one k-point. The spectrum is VASP's, of independent electrons on a 3×3×3 mesh, with the empty bands raised by HSE06's shift. Tauc's line is fitted where α is 30,000 to 200,000 per cm, and no gap is given where it ends well below the cells' lowest transitions. The index is at 633 nm, from our DFT code's ε∞, with that spectrum's dispersion.", "check_against_measurements": {"summary": "Against measurements on dense films and bulk glasses of oxides and oxynitrides, this method's mean error, and its root-mean-square error in a change, were: density 1% low and 5% (45 cases); Young's modulus 18% low and 21% (29 cases); index 1% high and 3% (34 cases); dielectric constant κ 3% low and 37% (76 cases); Tauc gap 13% low and 23% (31 cases, and 1 with no value). Over amorphous materials of all sorts, they were 1% high and 2% for 50 bond lengths, and 1% high and 13% for 53 coordination numbers. No formation energy or thermal conductivity was compared. Those cases had ε∞ from VASP's finite field at one k-point, so the index and κ with our DFT code's ε∞ haven't been compared with measurements.", "properties": {"density": {"bar": "met", "least_change_taken_as_resolved": "12%"}, "Young's modulus": {"bar": "missed, with an error in a change of 21% (23% among films), against a bar of 11% and 64% for predicting no change", "least_change_taken_as_resolved": "26%"}, "refractive index": {"bar": "missed, with an error in a change of 4.1% among films, against a bar of 3.5% and 19% for predicting no change", "least_change_taken_as_resolved": "7%"}, "dielectric constant κ": {"bar": "missed, with an error in a change of 37% (45% among films), against a bar of 15% and 90% for predicting no change", "least_change_taken_as_resolved": "57%"}, "mean bond length": {"bar": "missed, with an error in a change of 2.7% among films, against a bar of 2% and 22% for predicting no change", "least_change_taken_as_resolved": "4%"}, "mean coordination number": {"bar": "missed, with an error in a change of 13% (15% among films), against a bar of 10% and 69% for predicting no change", "least_change_taken_as_resolved": "17%"}}}, "atoms_in_the_cell": {"Al": 5, "In": 11, "O": 58, "Sn": 10, "Zn": 14}, "density_g_per_cm3": 6.021, "youngs_modulus_gpa": 113.953, "mean_coordination": 5.1, "mean_bond_length_angstrom": 2.042, "formation_energy_ev_per_atom": -1.903, "static_dielectric_constant": 14.485, "refractive_index": 2.065, "bulk_modulus_gpa": 112.715, "shear_modulus_gpa": 42.791, "electronic_dielectric_constant": 4.075, "hse06_gap_between_levels_at_gamma_ev": 2.519, "failures": [], "structure_from_the_learned_potential": {"cubic_cell_side_angstrom": 10.712, "positions_angstrom": {"Al": [[4.455, 0.934, 7.666], [8.226, 9.734, 3.205], [4.062, 8.711, 1.773], [2.085, 9.165, 3.966], [9.08, 10.487, 0.588]], "In": [[1.001, 10.507, 7.241], [4.541, 5.745, 1.227], [9.642, 5.449, 7.132], [0.565, 2.097, 9.728], [10.382, 8.232, 9.04], [4.757, 3.862, 9.219], [7.239, 7.974, 1.002], [1.046, 7.927, 1.191], [6.401, 6.303, 3.88], [2.238, 5.904, 9.04], [9.897, 2.259, 2.139]], "O": [[0.645, 1.119, 5.666], [3.247, 4.613, 2.649], [8.435, 4.023, 6.206], [8.929, 4.774, 9.065], [2.365, 1.366, 10.578], [9.56, 0.124, 2.524], [8.231, 5.396, 3.68], [1.251, 2.568, 2.175], [6.154, 7.622, 9.895], [9.736, 9.434, 7.484], [6.417, 2.375, 4.188], [1.836, 0.17, 3.66], [6.935, 9.944, 6.941], [4.985, 10.069, 1.018], [0.035, 6.024, 1.835], [6.48, 7.759, 5.36], [6.529, 1.77, 1.021], [4.597, 10.204, 8.902], [8.397, 7.939, 2.896], [0.757, 4.047, 10.348], [4.097, 1.679, 2.765], [8.256, 1.391, 6.486], [3.029, 3.067, 4.985], [1.5, 9.387, 8.877], [6.577, 10.337, 3.89], [6.124, 4.837, 10.558], [9.898, 1.303, 0.282], [8.45, 6.63, 0.068], [5.397, 4.85, 5.169], [3.755, 8.891, 3.53], [8.969, 9.771, 4.824], [7.6, 9.915, 1.469], [0.832, 8.097, 3.327], [3.242, 4.404, 7.843], [2.426, 9.734, 1.256], [3.644, 7.082, 8.026], [8.892, 3.866, 1.296], [9.694, 7.216, 5.55], [4.513, 0.038, 5.851], [1.687, 9.028, 5.703], [8.363, 7.131, 7.856], [10.098, 9.061, 0.252], [4.992, 1.84, 9.256], [0.418, 3.832, 6.942], [2.923, 6.264, 5.297], [10.356, 1.359, 8.089], [5.978, 5.099, 7.904], [9.547, 2.46, 4.178], [0.625, 6.712, 10.157], [3.339, 4.749, 10.541], [2.717, 1.275, 7.4], [7.845, 10.629, 9.795], [0.446, 5.513, 4.618], [5.579, 2.109, 6.825], [5.863, 4.555, 2.51], [5.555, 7.419, 2.167], [3.176, 7.376, 0.977], [0.66, 6.627, 7.625]], "Sn": [[9.808, 6.61, 3.524], [7.235, 6.022, 9.212], [8.243, 8.536, 6.271], [1.191, 7.084, 5.768], [5.987, 0.439, 10.329], [6.553, 0.792, 5.607], [9.891, 5.215, 0.15], [2.427, 0.983, 1.875], [4.663, 3.456, 3.768], [9.905, 2.447, 6.234]], "Zn": [[2.045, 4.039, 1.164], [4.788, 8.305, 8.768], [2.233, 3.14, 6.862], [5.125, 9.079, 4.907], [10.467, 0.203, 4.252], [2.122, 4.754, 4.212], [4.267, 5.781, 6.653], [8.003, 3.609, 4.206], [6.995, 3.628, 1.122], [5.818, 0.725, 2.486], [6.527, 3.794, 6.571], [2.875, 1.091, 5.149], [8.527, 0.259, 8.052], [2.785, 10.248, 9.959]]}}, "structure_relaxed_by_dft": {"cubic_cell_side_angstrom": 10.689, "positions_angstrom": {"Al": [[4.421, 0.946, 7.676], [8.192, 9.713, 3.212], [4.054, 8.691, 1.771], [2.088, 9.139, 3.964], [9.065, 10.464, 0.611]], "In": [[1.001, 10.477, 7.234], [4.526, 5.734, 1.223], [9.627, 5.425, 7.106], [0.609, 2.073, 9.682], [10.328, 8.203, 9.02], [4.748, 3.87, 9.179], [7.229, 7.97, 0.984], [1.044, 7.902, 1.182], [6.394, 6.301, 3.857], [2.252, 5.933, 8.999], [9.9, 2.246, 2.13]], "O": [[0.658, 1.116, 5.652], [3.244, 4.597, 2.631], [8.413, 4.007, 6.179], [8.906, 4.754, 9.036], [2.399, 1.368, 10.567], [9.529, 0.109, 2.516], [8.21, 5.375, 3.663], [1.267, 2.564, 2.196], [6.16, 7.636, 9.844], [9.715, 9.429, 7.466], [6.394, 2.351, 4.179], [1.827, 0.158, 3.645], [6.882, 9.9, 6.955], [4.94, 10.077, 1.03], [0.035, 6.007, 1.828], [6.461, 7.723, 5.37], [6.528, 1.776, 1.034], [4.585, 10.204, 8.896], [8.359, 7.92, 2.9], [0.757, 4.016, 10.322], [4.095, 1.677, 2.773], [8.223, 1.381, 6.489], [3.021, 3.061, 4.973], [1.477, 9.356, 8.882], [6.555, 10.301, 3.911], [6.112, 4.838, 10.529], [9.942, 1.267, 0.281], [8.426, 6.59, 0.088], [5.387, 4.847, 5.145], [3.754, 8.861, 3.531], [8.942, 9.762, 4.826], [7.559, 9.91, 1.483], [0.828, 8.067, 3.339], [3.24, 4.426, 7.809], [2.401, 9.702, 1.265], [3.65, 7.105, 7.961], [8.892, 3.84, 1.284], [9.656, 7.199, 5.528], [4.47, 0.039, 5.864], [1.688, 9.013, 5.698], [8.368, 7.128, 7.858], [10.044, 9.01, 0.27], [5.016, 1.856, 9.245], [0.409, 3.817, 6.937], [2.915, 6.263, 5.229], [10.322, 1.354, 8.069], [5.973, 5.112, 7.871], [9.515, 2.429, 4.164], [0.621, 6.686, 10.125], [3.334, 4.759, 10.496], [2.679, 1.291, 7.46], [7.834, 10.61, 9.798], [0.418, 5.472, 4.612], [5.538, 2.117, 6.809], [5.856, 4.551, 2.498], [5.538, 7.416, 2.147], [3.163, 7.361, 0.966], [0.668, 6.617, 7.591]], "Sn": [[9.78, 6.591, 3.509], [7.226, 6.013, 9.191], [8.223, 8.523, 6.273], [1.185, 7.065, 5.727], [5.976, 0.444, 10.328], [6.523, 0.783, 5.62], [9.881, 5.189, 0.139], [2.435, 0.975, 1.874], [4.652, 3.456, 3.757], [9.878, 2.43, 6.214]], "Zn": [[2.06, 4.005, 1.135], [4.836, 8.325, 8.658], [2.232, 3.148, 6.846], [5.097, 9.045, 4.937], [10.456, 0.181, 4.239], [2.09, 4.72, 4.177], [4.267, 5.789, 6.598], [7.972, 3.586, 4.175], [6.993, 3.635, 1.114], [5.827, 0.743, 2.514], [6.511, 3.79, 6.551], [2.858, 1.092, 5.127], [8.521, 0.279, 8.068], [2.784, 10.205, 9.948]]}}, "run_times": ["r²SCAN response to a field in our DFT code, 4 runs (98 to 100 atoms): 25 to 35 s each on one H100."]}